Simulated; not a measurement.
{"formula": "Pb3ZrTi2O9", "space_group": "Pmm2", "property": "point defect", "of": {"defect": "Ti on Zr's site"}, "method": {"name": "r²SCAN supercell at one k-point, searched from several starting structures in PBEsol, relaxed in VASP, given its energies by single points in our DFT code, corrected for its size, and set against HSE06's band edges", "program": "VASP 6.6.1 for the supercells' structures, with our DFT code for their energies, our DFT code for the band edges and the permittivity, and pydefect 0.10.1 for the correction", "known_error": "This sort of defect wasn't checked systematically, but donors' levels deeper than 0.1 eV were 0.4 eV from measured ones on average, and anion vacancies' 0.6 eV; formation energies were 0.5 eV off for Schottky and Frenkel pairs, nearly all in halides, and a like calculation of neutral oxygen vacancies was 0.8 eV off. All those tests but the oxygen vacancies' had VASP's energies for the supercells, and not our DFT code's. The cells weren't relaxed again in our DFT code, which would usually change the energies only slightly."}, "notes": ["Charges from +2 to −2 were calculated, in a supercell of 90 atoms whose images lie 9.6 Å apart. There, at one mean-value k-point, away from Γ, VASP relaxed 17 defect structures with PBEsol, and then, with r²SCAN, the best at each charge that the defect held. A relaxation stops, often at its first step in the second functional, once it is predicted to gain under 4 meV more in the first or 8 meV in the second, and that gain is counted. One that runs out of steps may have up to 50 meV left. The size correction (after Kumagai and Oba) uses a static permittivity of 18 to 131 by axis.", "Where Ti has a partly filled d or f shell, its levels are less sure, since r²SCAN misplaces such a shell.", "O₂ is taken as no richer than at 1000 K and 1 bar, and all else is at 0 K.", "An electron that might trap itself beside it wasn't sought. Only the nearest neighbours are listed, so longer bonds may be left out. In such a compound of Pb and Ti, HSE06's gap may be too wide as well as too narrow, and the levels' depths err with it. The edges' error also passes into the formation energies of charged states, and of those with a shallow or localised carrier.", "The remaining notes are on the crystal's structure and ground state.", "The gap in r²SCAN is typically 20 to 30% too narrow, by our tests."], "caution": "Some of these results are doubtful; see the notes after them.", "values": {"host_band_gap_eV": 3.39, "stable_charges": [0], "transition_levels": [], "formation_energy_with_fermi_level_at_valence_band_top_eV": {"+2": null, "0": -0.31}, "formation_energy_with_fermi_level_in_mid_gap_eV": -0.31, "growth_for_these_energies": {"favours_the_defect": "most", "chemical_potentials_from_elements_at_0_K_eV": {"Ti": -8.03, "Zr": -9.03}, "in_equilibrium_with": ["the phases into which the crystal would decompose, in its place", "solid PbO from the Materials Project", "solid ZrO₂ from the Materials Project", "solid PbTiO₃ from the Materials Project"]}}, "structure": {"cell": {"a": 3.965, "b": 11.792, "c": 4.367}, "sites": [["Pb", "1a", 0, 0, 0], ["Pb", "2g", 0, 0.3251, 0.0011], ["Zr", "1d", 0.5, 0.5, 0.5586], ["Ti", "2h", 0.5, 0.1622, 0.5511], ["O", "1b", 0, 0.5, 0.6613], ["O", "1c", 0.5, 0, 0.6529], ["O", "1d", 0.5, 0.5, 0.1114], ["O", "2g", 0, 0.1625, 0.6438], ["O", "2h", 0.5, 0.163, 0.1517], ["O", "2h", 0.5, 0.3231, 0.6486]], "relaxed_in": "r²SCAN", "starting_structure": "a calculated one from the Materials Project"}, "ground_state": {"method": "r²SCAN", "program": "our DFT code", "energy_above_hull_meV_per_atom": 23, "magnetic_order": "none"}, "notes_on_the_results": {"notes": ["Its formation energy is below zero at every Fermi level, so either the crystal takes up this defect in bulk, or a competing phase that would limit it isn't listed.", "Aligned by the mean electrostatic potential, HSE06's valence-band top lies 0.39 eV below r²SCAN's, and its conduction-band bottom 0.54 eV above r²SCAN's, whose gap is 2.46 eV with the supercell's settings. These values leave out spin–orbit coupling, which narrows the ground state's gap by 0.02 eV. Unless it is said below, a deep level stays put while those edges move, so its depth changes by that edge's shift.", "The formation energies and levels are from single points in our DFT code with r²SCAN, at the same k-point, on the structures that VASP relaxed: the perfect cell's and the defect's at charges of +2, +1 and 0. The elements' energies are our DFT code's too, as the chemical potentials are. The structures, the spins and the orbitals that decide which states count are VASP's. So are r²SCAN's own gap and band edges above.", "The defect came out neutral at every Fermi level, with no level in the gap, but it isn't known whether it can turn positive.", "At a charge of 0, it has 5 O at 1.76 to 2.05 Å, where Zr had 5 O at 1.95 to 2.12 Å.", "At a charge of +2 it or the atoms near it can rearrange, but the best such structure that was found didn't come out stable: it has 5 O at 1.82 to 2.01 Å, where Zr had 5 O at 1.95 to 2.12 Å (of which 1 O is now 3.46 Å away), and lies 0.7 Å off the site, and one O atom has moved 1.3 Å away from the defect's site, and two O have formed a bond of 1.51 Å.", "These energies put the crystal 23 meV per atom above its competing phases of other formulas, which is within the functional's error, so it is taken as level with them, which narrows the chemical potentials' range or fixes them.", "Another form of this crystal is 2 meV per atom lower, so this one may be unstable to a distortion that this supercell can't hold.", "With two or more holes, this defect may have a lower structure than the search found, since the atoms around it can then bond or move in more ways than were tried. So the values that this is likeliest to change aren't given, and the others are for the structures that were found."]}, "run_times": {"this_property": ["Our DFT code, r²SCAN single point (15 atoms, 50 k-points): 11 s on 4 vCPUs (AMD EPYC).", "Our DFT code, HSE06 single point with band energies (15 atoms, 50 k-points, bands at 5 k-points): 1.9 min on 16 vCPUs (AMD EPYC).", "Our DFT code, r²SCAN single point with band energies (15 atoms, 96 k-points, bands at 4 k-points): 15 s on 4 vCPUs (AMD EPYC).", "Our DFT code, r²SCAN DFPT Γ-point phonons, permittivity and Born charges with their ground state (15 atoms, 72 k-points, further k-points of its own for the field's response): 53 s on 16 vCPUs (AMD EPYC).", "Our DFT code, r²SCAN DFPT Γ-point phonons with their ground state (15 atoms, 288 k-points): 2.2 min on 16 vCPUs (AMD EPYC).", "pydefect, finite-size charge corrections, 19 runs: 3 to 7 s each on 4 vCPUs (AMD EPYC), summing to 73 s.", "Our DFT code, r²SCAN single point, 4 runs (90 atoms, 1 k-point): from 28 s to 60 s (spin-polarised, charged cell) on 4 vCPUs (Intel Xeon), summing to 2.9 min.", "Its runs, timed or not, include those on the perfect crystal, and any on an element, but not those behind its hull of competing phases."]}}